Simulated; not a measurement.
{"formula": "Ba8Al10O5(BO3)12", "space_group": "P-1", "property": "electric field gradients and quadrupole couplings", "method": {"name": "r²SCAN", "program": "dft", "known_error": "In our tests on 74 crystals, 83 quadrupole couplings of various elements lay typically 10% from the measured ones, and within 25% four times in five, though small ones can be far off."}, "notes": ["The gradients are for atoms at rest. Vzz is the tensor's principal value of largest size. A coupling is the size of eQVzz/h, for the isotope's tabulated quadrupole moment Q (Stone, IAEA, INDC(NDS)-0833, 2021). A site's number counts its element's sites in the structure's order.", "The remaining notes are on the crystal's structure and ground state.", "The gap in r²SCAN is typically 20 to 30% too narrow, by our tests."], "caution": "Some of these results are doubtful; see the notes after them.", "structure": {"cell": {"a": 9.255, "b": 9.823, "c": 11.109, "alpha": 76.17, "beta": 73.37, "gamma": 78.04}, "sites": [["Ba", "2i", 0.2764, 0.448, 0.8558], ["Ba", "2i", 0.2891, 0.5565, 0.443], ["Ba", "2i", 0.2897, 0.072, 0.4465], ["Ba", "2i", 0.3041, 0.9251, 0.8476], ["Al", "2i", 0.0481, 0.1605, 0.0073], ["Al", "2i", 0.0797, 0.292, 0.7068], ["Al", "2i", 0.0839, 0.7888, 0.7035], ["Al", "2i", 0.3696, 0.863, 0.2045], ["Al", "2i", 0.3973, 0.3659, 0.1866], ["B", "2i", 0.0605, 0.9243, 0.3369], ["B", "2i", 0.0685, 0.426, 0.3344], ["B", "2i", 0.3195, 0.151, 0.0915], ["B", "2i", 0.3823, 0.6585, 0.0601], ["B", "2i", 0.401, 0.2154, 0.6562], ["B", "2i", 0.4035, 0.7153, 0.645], ["O", "1a", 0, 0, 0], ["O", "2i", 0.0344, 0.562, 0.3595], ["O", "2i", 0.0372, 0.0622, 0.3529], ["O", "2i", 0.053, 0.6355, 0.6663], ["O", "2i", 0.0594, 0.1353, 0.6659], ["O", "2i", 0.0593, 0.2857, 0.8665], ["O", "2i", 0.0746, 0.7686, 0.8643], ["O", "2i", 0.2041, 0.8472, 0.3304], ["O", "2i", 0.214, 0.3568, 0.3209], ["O", "2i", 0.2408, 0.1173, 0.0185], ["O", "2i", 0.2741, 0.3138, 0.6346], ["O", "2i", 0.2756, 0.8153, 0.6274], ["O", "2i", 0.3243, 0.2898, 0.0887], ["O", "2i", 0.3624, 0.7981, 0.0747], ["O", "2i", 0.3814, 0.554, 0.1672], ["O", "2i", 0.3953, 0.0429, 0.1674], ["O", "2i", 0.4039, 0.6351, 0.939], ["O", "2i", 0.4217, 0.5838, 0.6215], ["O", "2i", 0.4371, 0.0916, 0.6162], ["O", "2i", 0.4831, 0.2482, 0.7308], ["O", "2i", 0.4957, 0.2475, 0.3013]], "relaxed_in": "r²SCAN", "starting_structure": "a calculated one from the Materials Project"}, "values": {"sites": {"Ba1": {"Vzz_1e21_V_per_m2": 9.94, "asymmetry": 0.57, "isotope": "137Ba", "quadrupole_coupling_size_MHz": 56.7, "highest_NQR_line_MHz": 29.8}, "Ba2": {"Vzz_1e21_V_per_m2": -11.5, "asymmetry": 0.58, "isotope": "137Ba", "quadrupole_coupling_size_MHz": 65.6, "highest_NQR_line_MHz": 34.6}, "Ba3": {"Vzz_1e21_V_per_m2": -6.43, "asymmetry": 0.94, "isotope": "137Ba", "quadrupole_coupling_size_MHz": 36.7, "highest_NQR_line_MHz": 20.8}, "Ba4": {"Vzz_1e21_V_per_m2": -9.14, "asymmetry": 0.77, "isotope": "137Ba", "quadrupole_coupling_size_MHz": 52.2, "highest_NQR_line_MHz": 28.6}, "Al1": {"Vzz_1e21_V_per_m2": 1.63, "asymmetry": 0.44, "Vzz_axis": "at 70° to its shortest bond (to O)", "isotope": "27Al", "quadrupole_coupling_size_MHz": 5.78, "highest_NQR_line_MHz": 1.68}, "Al2": {"Vzz_1e21_V_per_m2": -1.6, "asymmetry": 0.93, "Vzz_axis": "at 13° to its shortest bond (to O)", "isotope": "27Al", "quadrupole_coupling_size_MHz": 5.69, "highest_NQR_line_MHz": 1.52}, "Al3": {"Vzz_1e21_V_per_m2": -1.18, "asymmetry": 0.74, "Vzz_axis": "at 17° to its shortest bond (to O)", "isotope": "27Al", "quadrupole_coupling_size_MHz": 4.18, "highest_NQR_line_MHz": 1.15}, "Al4": {"Vzz_1e21_V_per_m2": -1.29, "asymmetry": 0.45, "Vzz_axis": "at 20° to its shortest bond (to O)", "isotope": "27Al", "quadrupole_coupling_size_MHz": 4.56, "highest_NQR_line_MHz": 1.32}, "Al5": {"Vzz_1e21_V_per_m2": 1.15, "asymmetry": 0.9, "Vzz_axis": "towards a neighbouring O", "isotope": "27Al", "quadrupole_coupling_size_MHz": 4.08, "highest_NQR_line_MHz": 1.1}, "B1": {"Vzz_1e21_V_per_m2": 2.73, "asymmetry": 0.03, "isotope": "11B", "quadrupole_coupling_size_MHz": 2.67, "highest_NQR_line_MHz": 1.34}, "B2": {"Vzz_1e21_V_per_m2": 2.72, "asymmetry": 0.19, "isotope": "11B", "quadrupole_coupling_size_MHz": 2.67, "highest_NQR_line_MHz": 1.34}, "B3": {"Vzz_1e21_V_per_m2": 2.63, "asymmetry": 0.13, "isotope": "11B", "quadrupole_coupling_size_MHz": 2.58, "highest_NQR_line_MHz": 1.29}, "B4": {"Vzz_1e21_V_per_m2": 2.69, "asymmetry": 0.17, "isotope": "11B", "quadrupole_coupling_size_MHz": 2.64, "highest_NQR_line_MHz": 1.33}, "B5": {"Vzz_1e21_V_per_m2": 2.65, "asymmetry": 0.35, "isotope": "11B", "quadrupole_coupling_size_MHz": 2.6, "highest_NQR_line_MHz": 1.32}, "B6": {"Vzz_1e21_V_per_m2": 2.66, "asymmetry": 0.31, "isotope": "11B", "quadrupole_coupling_size_MHz": 2.61, "highest_NQR_line_MHz": 1.32}, "O1": {"Vzz_1e21_V_per_m2": 4.3, "asymmetry": 0.42, "isotope": "17O", "quadrupole_coupling_size_MHz": 2.66, "highest_NQR_line_MHz": 0.773}, "O2": {"Vzz_1e21_V_per_m2": 6.75, "asymmetry": 0.76, "isotope": "17O", "quadrupole_coupling_size_MHz": 4.18, "highest_NQR_line_MHz": 1.15}, "O3": {"Vzz_1e21_V_per_m2": 6.58, "asymmetry": 0.8, "isotope": "17O", "quadrupole_coupling_size_MHz": 4.07, "highest_NQR_line_MHz": 1.11}, "O4": {"Vzz_1e21_V_per_m2": 6.6, "asymmetry": 0.7, "isotope": "17O", "quadrupole_coupling_size_MHz": 4.09, "highest_NQR_line_MHz": 1.14}, "O5": {"Vzz_1e21_V_per_m2": 6.46, "asymmetry": 0.72, "isotope": "17O", "quadrupole_coupling_size_MHz": 4.0, "highest_NQR_line_MHz": 1.11}, "O6": {"Vzz_1e21_V_per_m2": 2.69, "asymmetry": 0.94, "isotope": "17O", "quadrupole_coupling_size_MHz": 1.66, "highest_NQR_line_MHz": 0.445}, "O7": {"Vzz_1e21_V_per_m2": 2.9, "asymmetry": 0.45, "isotope": "17O", "quadrupole_coupling_size_MHz": 1.79, "highest_NQR_line_MHz": 0.519}, "O8": {"Vzz_1e21_V_per_m2": -6.93, "asymmetry": 0.89, "isotope": "17O", "quadrupole_coupling_size_MHz": 4.29, "highest_NQR_line_MHz": 1.15}, "O9": {"Vzz_1e21_V_per_m2": -7.11, "asymmetry": 0.81, "isotope": "17O", "quadrupole_coupling_size_MHz": 4.4, "highest_NQR_line_MHz": 1.2}, "O10": {"Vzz_1e21_V_per_m2": -7.01, "asymmetry": 0.89, "isotope": "17O", "quadrupole_coupling_size_MHz": 4.34, "highest_NQR_line_MHz": 1.17}, "O11": {"Vzz_1e21_V_per_m2": 6.62, "asymmetry": 0.94, "isotope": "17O", "quadrupole_coupling_size_MHz": 4.1, "highest_NQR_line_MHz": 1.1}, "O12": {"Vzz_1e21_V_per_m2": 6.54, "asymmetry": 0.87, "isotope": "17O", "quadrupole_coupling_size_MHz": 4.05, "highest_NQR_line_MHz": 1.09}, "O13": {"Vzz_1e21_V_per_m2": 6.57, "asymmetry": 0.33, "isotope": "17O", "quadrupole_coupling_size_MHz": 4.07, "highest_NQR_line_MHz": 1.19}, "O14": {"Vzz_1e21_V_per_m2": 6.52, "asymmetry": 0.61, "isotope": "17O", "quadrupole_coupling_size_MHz": 4.03, "highest_NQR_line_MHz": 1.14}, "O15": {"Vzz_1e21_V_per_m2": 6.61, "asymmetry": 0.72, "isotope": "17O", "quadrupole_coupling_size_MHz": 4.09, "highest_NQR_line_MHz": 1.13}, "O16": {"Vzz_1e21_V_per_m2": 6.53, "asymmetry": 0.48, "isotope": "17O", "quadrupole_coupling_size_MHz": 4.04, "highest_NQR_line_MHz": 1.16}, "O17": {"Vzz_1e21_V_per_m2": -7.14, "asymmetry": 0.78, "isotope": "17O", "quadrupole_coupling_size_MHz": 4.42, "highest_NQR_line_MHz": 1.21}, "O18": {"Vzz_1e21_V_per_m2": -6.73, "asymmetry": 0.23, "isotope": "17O", "quadrupole_coupling_size_MHz": 4.17, "highest_NQR_line_MHz": 1.24}, "O19": {"Vzz_1e21_V_per_m2": -6.58, "asymmetry": 0.29, "isotope": "17O", "quadrupole_coupling_size_MHz": 4.07, "highest_NQR_line_MHz": 1.2}, "O20": {"Vzz_1e21_V_per_m2": 6.06, "asymmetry": 0.7, "isotope": "17O", "quadrupole_coupling_size_MHz": 3.75, "highest_NQR_line_MHz": 1.04}, "O21": {"Vzz_1e21_V_per_m2": 6.93, "asymmetry": 0.7, "isotope": "17O", "quadrupole_coupling_size_MHz": 4.29, "highest_NQR_line_MHz": 1.19}}}, "ground_state": {"method": "r²SCAN", "program": "dft", "energy_above_hull_meV_per_atom": 0, "magnetic_order": "none"}, "notes_on_the_results": {"notes": ["By Löwdin's projections, Al1's p orbital along the axis of Vzz holds 0.40 electrons, and the two across it 0.41 each on average; Al2's p orbital along the axis of Vzz holds 0.40 electrons, and the two across it 0.39 each on average; Al4's p orbital along the axis of Vzz holds 0.40 electrons, and the two across it 0.37 each on average. These counts move charge from anions to cations, so they compare only between sites with like neighbours, and to about 0.03 electron. In our tests an imbalance of under 0.2 electron followed the gradient poorly.", "Where the asymmetry is near 1, Vzz's sign and axis say little."]}, "run_times": {"this_property": ["r²SCAN single point with electric field gradients (71 atoms, 45 k-points): 57 s on 16 vCPUs (AMD EPYC).", "r²SCAN single point (71 atoms, 45 k-points): 79 s on 16 vCPUs (AMD EPYC).", "Together these used 36 vCPU-minutes."]}}